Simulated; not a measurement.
{"formula": "YAu2Ga", "space_group": "P6_3/mmc", "property": "optical response and colour of a metal", "method": {"name": "r²SCAN", "program": "dft", "known_error": "In our tests on 21 metals, its reflectance near 633 nm missed the measured one by 4 percentage points in the median, but by 19 to 28 in copper, TiN and AuAl₂, and in an earlier test by 38 in VN."}, "notes": ["The spectrum is that of independent particles, without local fields or spin–orbit coupling. The free electrons' damping isn't calculated, but taken as 0.1 eV. The transitions between bands are smeared by 0.1 eV, and their lifetimes, which would smooth peaks and dips, are left out.", "A reflectance is a flat surface's at normal incidence, and the colour is that of its mirror reflection in daylight. They and ε are means over polarisations. The film is free-standing and has that mean ε, and the sunlight is AM1.5G. The sphere is far smaller than the wavelength, and a value for a range is a mean over photon energy.", "r²SCAN puts the filled d bands of Au too high, so any transitions from them begin too low, in a true metal by some tenths of an eV.", "The lowest plasmon is taken as the first energy at which ε₁ rises through zero with an ε₂ under 2, or under 5 if that zero is sharp. The strongest peak of energy loss can lie far higher. Over 8 eV ε₁ often grazes zero, so the plasmon can be many eV wide, and another zero could have counted. Its energy hasn't been tested against measurement."], "structure": {"cell": {"a": 4.533, "c": 9.064}, "sites": [["Y", "2c", "1/3", "2/3", 0.25], ["Au", "4f", "1/3", "2/3", 0.5875], ["Ga", "2a", 0, 0, 0]], "relaxed_in": "r²SCAN", "starting_structure": "a calculated one from the Alexandria database"}, "values": {"unscreened_plasma_energy_of_free_electrons_eV": 4.98, "least_unscreened_plasma_energy_over_polarisations_eV": 3.91, "polarisation_of_plasmon_and_onset": "across c", "lowest_plasmon_eV": 12.64, "interband_onset_eV": null, "reflectance_percent": {"450 nm": 43, "550 nm": 43, "633 nm": 48, "650 nm": 50}, "permittivity_at_633_nm": {"ε1": -2.3, "ε2": 9.9}, "interband_ε2": {"0.5 eV": 63, "0.75 eV": 55, "1 eV": 40, "1.25 eV": 22, "1.5 eV": 11, "2 eV": 9.7, "3 eV": 11, "5 eV": 8.2}, "plasmonic_quality_−ε1/ε2_at_633_nm": 0.23, "colour_CIELAB": {"L*": 72, "a*": 3, "b*": 2, "C*": 4}, "sunlight_absorbed_by_an_opaque_piece_percent": 39, "daylight_through_a_10_nm_film_percent": 39, "width_of_hyperbolic_range_eV": 0.0, "absorption_of_a_small_sphere_in_water_um2_per_um3": {"400 to 700 nm": 21, "700 to 1350 nm": 6.2}, "mean_interband_ε2_from_800_to_2500_nm": 37}, "ground_state": {"method": "r²SCAN", "program": "dft", "energy_above_hull_meV_per_atom": 17, "magnetic_order": "none"}, "notes_on_the_results": {"notes": ["The free electrons' plasma energy is 4.98 eV (5.4 across c and 3.9 along c). The plasmon is given for light polarised across c, where the crystal conducts best. That polarisation's ε₁ first rises through zero at 2.32 eV, but with an ε₂ of 9.7 that is too damped to count as a plasmon. The lowest zero that is sharp, or has little loss, is the plasmon at 12.64 eV.", "For light polarised across c, the ε₂ of the transitions between bands is already over 1 at 0.3 eV, the lowest energy that is looked at, so no onset is given. A clear window, in which it stays under 1 just above the plasmon, is looked for only where the plasmon lies under 5 eV.", "At 633 nm, by axis, ε is −4.1 + 10i across c and 1.3 + 9.3i along c. Depending on the polarisation, it reflects 53% across c and 38% along c, a contrast of 14 points by the unrounded values.", "The absorption of a small sphere of it in water has no strong, clear peak between 0.5 and 5 eV, but rises to 55 μm² per μm³ by 5 eV. The sphere's plasmon needs ε₁ near −3.5 and a small ε₂.", "From 4.98 eV to 7.35 eV, ε₁ is negative for one polarisation and positive for another, and that is the widest of several such stretches. But to count as hyperbolic it has to be larger in size than ε₂ in both, and no such range is 0.05 eV wide. Within that stretch it comes nearest at 6.12 eV, where ε is −2.5 + 6.0i across c and 2.7 + 6.5i along c."]}, "run_times": {"this_property": ["r²SCAN single point with independent-particle optics (8 atoms, 500 k-points, 121 bands, k·p interpolation between the k-points): 70 s on 4 vCPUs (AMD EPYC)."]}}